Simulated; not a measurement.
{"formula": "NaMnPO4", "space_group": "Pnma", "property": "effective masses", "method": {"name": "r²SCAN+U without spin–orbit coupling or phonons, as the bare bands' conductivity masses, averaged over each edge's carriers at 300 K", "program": "The DFT code and BoltzTraP2 26.3.1"}, "notes": ["A carrier's mass is the harmonic mean over directions.", "The distance to the next band is the least at one k-point, among the states within 0.1 eV of the edge.", "The moments are held in their order, which a real crystal may have lost at 300 K. Another order, even of nearly the same energy, can halve or double a heavy mass.", "These masses can depend strongly on the U, and with the same U two codes differed by a quarter in one of our tests. Real carriers in such a crystal may hop as small polarons, which are left out.", "Coordinates of k are in the reciprocal axes of the conventional cell.", "The remaining notes are on the crystal's structure and ground state.", "A real form can lie above another if it is made at high pressure or temperature. DFT can also misrank two forms, as r²SCAN puts rutile above anatase, and hcp Co above bcc.", "In our tests on oxides of divalent Mn or Ni, the gap in r²SCAN with a U was mostly too narrow, by up to 1.8 eV.", "r²SCAN+U can choose the wrong magnetic order, or give one to a crystal that really has none."], "caution": "Some of these results are doubtful; see the notes after them.", "values": {"electron_mass_mₑ": 0.5, "electron_masses_by_direction_mₑ": {"along c": 0.49, "along a": 0.5, "along b": 0.52}, "electron_density_of_states_mass_mₑ": 0.49, "effective_density_of_conduction_states_at_300_K_per_cm3": 8.7e+18, "conduction_bottom_at": "Γ", "distance_to_the_next_conduction_band_of_its_spin_eV": 0.88, "hole_mass_mₑ": 5.2, "hole_masses_by_direction_mₑ": {"along a": 2.8, "along b": 7.8, "along c": 11}, "hole_density_of_states_mass_mₑ": 4.4, "effective_density_of_valence_states_at_300_K_per_cm3": 2.4e+20, "valence_top_at": "zone-boundary point k = (0, 0.5, 0)", "distance_to_the_next_valence_band_of_its_spin_eV": 0.03}, "structure": {"cell": {"a": 9.111, "b": 6.889, "c": 5.096}, "sites": [["Na", "4c", 0.1484, 0.25, 0.4748], ["Mn", "4a", 0, 0, 0], ["P", "4c", 0.3235, 0.25, 0.9731], ["O", "4c", 0.1522, 0.25, 0.9583], ["O", "4c", 0.3789, 0.25, 0.2606], ["O", "8d", 0.1215, 0.5679, 0.3318]], "relaxed_in": "r²SCAN+U (U = 1.7 eV on Mn)", "starting_structure": "a measured one from the Crystallography Open Database"}, "ground_state": {"method": "r²SCAN+U", "program": "dft", "energy_above_hull_meV_per_atom": 9, "magnetic_order": "antiferromagnetic"}, "notes_on_the_results": {"notes": ["The remaining notes are on the crystal's structure and ground state.", "The crystal lies 9 meV per atom above another structure of this formula, one from the Materials Project in space group Pnma too but with its atoms arranged differently."], "on_the_method": {"known_error": "We have no test on magnets or on bands as narrow as its holes', whose masses depend strongly on the functional and the U, and whose real carriers often hop as small polarons."}}, "run_times": {"this_property": ["r²SCAN+U single point with band energies, 5 runs (28 atoms, 120 k-points, spin-polarised): from 66 s (bands at 256 k-points) to 2.9 min (bands at 320 k-points) on 16 vCPUs, summing to 8.1 min.", "BoltzTraP2, band interpolation and Boltzmann transport (28 atoms, 6 bands, 554 irreducible k-points): 6 s on 4 vCPUs (AMD EPYC).", "Together these used 2.2 vCPU-hours."]}}